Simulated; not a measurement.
{"formula": "Hf2Sn", "space_group": "Cmmm", "property": "plasma frequency and Fermi velocity", "method": {"name": "r²SCAN", "program": "The DFT code and BoltzTraP2 26.3.1", "known_error": "In our tests on 28 metals, its plasma frequencies missed the measured ones by 13% in the median and were mostly too high, most of all in the magnets Fe and FeSn, at 1.7 and 2.6 times the measured."}, "notes": ["BoltzTraP2 interpolated the bands from 688 irreducible k-points. The sums over the Fermi surface are at 300 K, without spin–orbit coupling. The plasma frequency is Drude's, unscreened. All electrons are taken to have one mean free path λ, which isn't calculated. Correlations that make electrons heavier are left out."], "structure": {"cell": {"a": 4.479, "b": 14.177, "c": 4.065}, "sites": [["Hf", "2a", 0, 0, 0], ["Hf", "2c", 0.5, 0, 0.5], ["Hf", "4i", 0, 0.3279, 0], ["Sn", "4j", 0, 0.1552, 0.5]], "relaxed_in": "r²SCAN", "starting_structure": "a calculated one from the Alexandria database"}, "values": {"plasma_frequency_eV": 3.34, "rms_fermi_velocity_1e5_m_per_s": 4.05, "resistivity_times_mean_free_path_1e-16_ohm_m2": 19.1, "lowest_plasma_frequency_eV": 3.16, "highest_plasma_frequency_eV": 3.55, "resistivity_times_mean_free_path_along_best_axis_1e-16_ohm_m2": 16.9, "resistivity_times_mean_free_path_along_worst_axis_1e-16_ohm_m2": 21.1}, "ground_state": {"method": "r²SCAN", "program": "dft", "energy_above_hull_meV_per_atom": 60, "magnetic_order": "none"}, "notes_on_the_results": {"notes": ["The plasma frequency is 3.55 eV along a, 3.32 along c and 3.16 along b, with a root mean square of 3.34. On their own k-mesh, these sums have 0.56 states per eV and atom at the Fermi level.", "The resistivity times λ is 16.9 × 10⁻¹⁶ Ω m² along a, 19.8 along c and 21.1 along b, with a harmonic mean of 19.1.", "The remaining notes are on the crystal's structure and ground state.", "Another structure of this formula, one from Alexandria in space group Pnma, lies 32 meV per atom below the crystal."]}, "run_times": {"this_property": ["r²SCAN single point with band energies (6 atoms, 336 k-points, bands at 110 k-points): 30 s on 4 vCPUs (Intel Xeon).", "r²SCAN single point with band energies, 4 runs (6 atoms, 336 k-points): from 13 s (bands at 320 k-points) to 19 s (bands at 688 k-points) on 16 vCPUs, summing to 61 s.", "BoltzTraP2, band interpolation and Boltzmann transport, 3 runs (6 atoms, 5 bands): from 4 s (285 irreducible k-points) to 8 s (688 irreducible k-points) on 4 vCPUs (Intel Xeon), summing to 17 s.", "Together these used 19 vCPU-minutes."]}}